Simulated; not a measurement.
{"formula": "Na2Ba6Mn2Ta2O17", "space_group": "P-3m1", "property": "refractive index and optical absorption", "method": {"name": "r²SCAN+U by independent particles, moved to HSE06's gap, without excitons, local fields, phonons or spin–orbit coupling", "program": "dft", "known_error": "We have no test on magnets, and in our tests on 54 other crystals with direct gaps over 1.2 eV, it missed the refractive index measured below the gap by 3% on average."}, "notes": ["In a magnet one shift for all transitions is crude, and those within an ion's own shell, which colour many such crystals, are missing.", "The onsets share the error of HSE06's gap. In our tests on 44 magnetic insulators of 3d metals, HSE06 missed the measured gap, mostly an edge of absorption, by 0.7 eV on average, and was usually too wide.", "Coordinates of k are in the reciprocal axes of the conventional cell.", "The remaining notes are on the crystal's structure and ground state.", "In our tests on oxides, the gap in r²SCAN with a U missed measured ones by 0.5 eV on average, and was about as often too wide as too narrow.", "r²SCAN+U can choose the wrong magnetic order, or give one to a crystal that really has none."], "caution": "The crystal's structure or ground state is in some doubt; see the notes after the results.", "structure": {"cell": {"a": 5.85, "c": 14.77}, "sites": [["Na", "2c", 0, 0, 0.2478], ["Ba", "1a", 0, 0, 0], ["Ba", "1b", 0, 0, 0.5], ["Ba", "2d", "1/3", "2/3", 0.1568], ["Ba", "2d", "1/3", "2/3", 0.6862], ["Mn", "2d", "1/3", "2/3", 0.396], ["Ta", "2d", "1/3", "2/3", 0.9147], ["O", "2d", "1/3", "2/3", 0.5087], ["O", "3e", 0.5, 0, 0], ["O", "6i", 0.1778, 0.8222, 0.3531], ["O", "6i", 0.1772, 0.8228, 0.8427]], "relaxed_in": "r²SCAN+U (U = 1.7 eV on Mn)", "starting_structure": "a calculated one from the Open Quantum Materials Database"}, "values": {"refractive_index_at_long_wavelengths": 1.97, "electronic_permittivity": 3.9, "refractive_index_at_589_nm": 2.02, "refractive_index_at_589_nm_by_polarisation": {"across c": 2.01, "along c": 2.06}, "birefringence_at_long_wavelengths": 0.05, "birefringence_at_589_nm": 0.057, "abbe_number": 26, "onset_of_direct_absorption_at_1_per_μm_eV": 3.48, "onset_above_band_gap_eV": 0.1, "onset_of_direct_absorption_at_10_per_μm_eV": 5.27, "direct_absorption_at_589_nm_per_μm": 0, "efficiency_of_an_ideal_solar_cell_0.5_μm_thick_by_direct_absorption_percent": 1.3}, "ground_state": {"method": "r²SCAN+U", "program": "dft", "energy_above_hull_meV_per_atom": 0, "magnetic_order": "ferromagnetic", "kind_of_order_is_decided_in_this_method": false}, "notes_on_the_results": {"notes": ["Every transition is moved up by 1.19 eV, which makes the least direct gap 3.47 eV, as in HSE06. The band gap in HSE06 is 3.38 eV, and without phonons nothing is absorbed between the two.", "The transition across r²SCAN+U's least direct gap, at a point near k = (0, 0.43, 0.03), is forbidden or nearly so: its Kane energy 2|p|²/m is under 0.01 eV. The first transition at that point whose mean Kane energy is 1 eV or more lies 2.59 eV higher.", "Up to 10 eV, the mean ε₂, smoothed by 0.1 eV, has peaks of 0.79 at 3.8 eV, 5.5 at 7.5 eV, 4.1 at 8.5 eV and 3.8 at 9.5 eV.", "The remaining notes are on the crystal's structure and ground state.", "The magnetic order is undecided, since the lowest states are too close to rank with confidence.", "The gap depends on the order: in r²SCAN+U and on the same k-points, another state, with opposed spins and no net moment, has a gap that is 0.11 eV wider."]}, "run_times": {"this_property": ["HSE06 single point with band energies (29 atoms, 36 k-points, bands at 4 k-points, spin-polarised): 64 s on 16 vCPUs (AMD EPYC).", "r²SCAN+U single point with independent-particle optics (29 atoms, 192 k-points, 262 bands, k·p interpolation between the k-points, spin-polarised): 4.4 min on 16 vCPUs (Intel Xeon).", "r²SCAN+U single point with independent-particle optics (29 atoms, 192 k-points, 1 k-point for the optics, 93 empty bands, spin-polarised): 1.9 min on 16 vCPUs (Intel Xeon).", "Together these used 2.0 vCPU-hours."]}}